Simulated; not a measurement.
{"formula": "TaW3", "space_group": "Immm", "property": "electric field gradients and quadrupole couplings", "method": {"name": "r²SCAN", "program": "dft", "known_error": "In our tests on 74 crystals, 83 quadrupole couplings of various elements lay typically 10% from the measured ones, and within 25% four times in five, though small ones can be far off."}, "notes": ["The gradients are for atoms at rest. Vzz is the tensor's principal value of largest size. A coupling is the size of eQVzz/h, for the isotope's tabulated quadrupole moment Q (Stone, IAEA, INDC(NDS)-0833, 2021). A site's number counts its element's sites in the structure's order.", "Spin–orbit coupling is left out, which can move the gradients at and beside Ta and W. In our tests it moved some heavy elements' by next to nothing, and Bi's in Bi₂Se₃ by over half.", "We haven't compared a gradient at W1 and W2 with measurement, so the known error doesn't cover it."], "caution": "Some of these results are doubtful; see the notes after them.", "structure": {"cell": {"a": 3.196, "b": 4.516, "c": 9.052}, "sites": [["Ta", "2a", 0, 0, 0], ["W", "2c", 0.5, 0.5, 0], ["W", "4j", 0.5, 0, 0.2535]], "relaxed_in": "r²SCAN", "starting_structure": "a calculated one from the Open Quantum Materials Database"}, "values": {"sites": {"Ta": {"Vzz_1e21_V_per_m2": -1.63, "asymmetry": 0.07, "Vzz_axis": "along a", "isotope": "181Ta", "quadrupole_coupling_size_MHz": 125, "highest_NQR_line_MHz": 26.8}, "W1": {"Vzz_1e21_V_per_m2": 5.95, "asymmetry": 0.25}, "W2": {"Vzz_1e21_V_per_m2": -3.29, "asymmetry": 0.19}}}, "ground_state": {"method": "r²SCAN", "program": "dft", "energy_above_hull_meV_per_atom": 5, "magnetic_order": "none"}, "notes_on_the_results": {"notes": ["At Ta, a coarser mesh of k-points changes the gradient by 7%.", "By Löwdin's projections, Ta's d orbitals hold 4.11 electrons, and dxy + dx²−y² − (dxz + dyz)/2 − dz² is 0.00, with z along the axis of Vzz. These counts move charge from anions to cations, so they compare only between sites with like neighbours, and to about 0.03 electron. A positive imbalance makes Vzz more positive, but uneven p orbitals, which aren't counted, often outweigh it.", "At W1 and W2, a coarser mesh of k-points may change the gradient by up to a quarter, or by 0.04 × 10²¹ V/m² where it is small."]}, "run_times": {"this_property": ["r²SCAN single point with electric field gradients, 2 runs (4 atoms): 9 s (6,561 k-points) and 11 s (16,000 k-points) on 16 vCPUs (AMD EPYC).", "r²SCAN single point (4 atoms, 3,456 k-points): 18 s on 4 vCPUs (AMD EPYC).", "Together these used 6.5 vCPU-minutes."]}}